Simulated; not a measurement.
{"formula": "C4H8N4O2", "space_group": "P-1", "property": "orbital make-up of the electronic states", "method": {"name": "r²SCAN+rVV10, with Löwdin's projections of the states", "program": "our DFT code", "known_error": "In our tests on 61 crystals, our DFT code and VASP agreed within 0.05 eV on a centre and 1 point on a share nine times in ten, but another choice of orbitals often changes a share by 10 to 60% of itself, and typically moves a centre by 0.1 eV, or by 0.3 for an early metal's d and 0.7 for a metal's p."}, "notes": ["Our DFT code projects the states on free atoms' orbitals, made orthogonal by Löwdin's method, and our own script averages over energy, so counts and shares are approximate.", "A shell's centre is the mean energy of the middle 80% of its filled states, over all its element's atoms, and its marks are the means around their 10% and 90% points. Its count includes its share of the bonds, so a formally empty shell has one too.", "Energies are from the valence-band top, and states are counted down to −12 eV. A shell may have gaps between its marks, so its centre is a mean and needn't be a level. Weight in a distant band can pull a mark far out, and the centre too.", "The shares of the highest filled and the lowest empty state are means over any states that are degenerate with them. Those within 0.3 eV can differ, since a flatter band nearby can outweigh that state.", "The rest of the states lies in shells that aren't named, such as most elements' outer s, or in no orbital, as between the atoms.", "The remaining notes are on the crystal's structure and ground state.", "In a crystal of molecules, the gap in r²SCAN+rVV10 was typically 35 to 45% narrower than by G₀W₀ in our tests."], "caution": "Some of these results are doubtful; see the notes after them.", "structure": {"cell": {"a": 3.851, "b": 8.559, "c": 9.493, "alpha": 83.97, "beta": 87.32, "gamma": 80.16}, "sites": [["C", "2i", 0.0796, 0.4409, 0.2164], ["C", "2i", 0.0919, 0.2381, 0.4116], ["C", "2i", 0.1331, 0.8042, 0.7978], ["C", "2i", 0.1598, 0.3893, 0.356], ["H", "2i", 0.1198, 0.6229, 0.963], ["H", "2i", 0.1258, 0.0678, 0.5817], ["H", "2i", 0.2769, 0.4639, 0.4187], ["H", "2i", 0.2414, 0.2825, 0.8418], ["H", "2i", 0.3017, 0.2359, 0.6066], ["H", "2i", 0.3472, 0.9975, 0.8351], ["H", "2i", 0.3579, 0.8523, 0.9781], ["H", "2i", 0.3666, 0.7144, 0.1873], ["O", "2i", 0.1288, 0.5731, 0.149], ["O", "2i", 0.4651, 0.2105, 0.8281], ["N", "2i", 0.0523, 0.8576, 0.6657], ["N", "2i", 0.0699, 0.6599, 0.8579], ["N", "2i", 0.1616, 0.1812, 0.5457], ["N", "2i", 0.2776, 0.8934, 0.8784]], "relaxed_in": "r²SCAN+rVV10", "starting_structure": "a measured one from the Crystallography Open Database"}, "values": {"filled_shells": {"C 2p": {"electrons_per_atom": 2.3, "centre_eV": -6.03, "lower_mark_eV": -10.3, "upper_mark_eV": -1.2}, "H 1s": {"electrons_per_atom": 0.5, "centre_eV": -7.58, "lower_mark_eV": -10.6, "upper_mark_eV": -5.1}, "O 2p": {"electrons_per_atom": 4.9, "centre_eV": -4.1, "lower_mark_eV": -8.1, "upper_mark_eV": -1.6}, "N 2p": {"electrons_per_atom": 4.0, "centre_eV": -5.37, "lower_mark_eV": -10.6, "upper_mark_eV": -0.9}}, "shares_within_0.3_eV_of_the_valence_band_top_percent": {"C 2p": 51, "N 2p": 36, "O 2p": 12, "the rest": 1}, "shares_within_0.3_eV_of_the_conduction_band_bottom_percent": {"C 2p": 57, "N 2p": 28, "O 2p": 6, "H 1s": 2, "the rest": 8}, "shares_of_the_highest_filled_state_percent": {"C 2p": 49, "N 2p": 40, "O 2p": 9, "the rest": 1}, "shares_of_the_lowest_empty_state_percent": {"C 2p": 53, "N 2p": 27, "O 2p": 4, "H 1s": 2, "the rest": 13}}, "ground_state": {"method": "r²SCAN+rVV10", "program": "our DFT code", "energy_above_hull_meV_per_atom": 66, "magnetic_order": "none"}, "notes_on_the_results": {"notes": ["What a shell has below the lowest energy that is counted, as in the 2s bands of N, O and F, is left out, so its count can be short. That limit may run through a band here, so the marks and centres of C 2p, H 1s and N 2p may depend on it."]}, "run_times": {"this_property": ["Our DFT code, r²SCAN+rVV10 single point with density of states (36 atoms, 63 k-points, 630-point k-mesh for the density of states): 44 s on 16 vCPUs (AMD EPYC)."]}}